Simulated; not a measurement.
{"formula": "ZrTi2S", "space_group": "Cmcm", "property": "relaxed structure and formation energy", "method": {"name": "r²SCAN", "program": "dft", "known_error": "On compounds other than oxides and halides in our tests, it missed measured formation enthalpies by 0.06 eV per atom and volumes by 1.6% on average. Its competing phases and elements may have used any of our builds. Put on one zero, their energies agreed within 0.13 meV per atom in nine of ten, but about one magnetic run in fifty ended in another state."}, "notes": ["A learned potential took the relaxation's first steps, and DFT finished it. No distortion of lower symmetry was looked for, except any that an order of spins or orbitals brings, so the crystal may be unstable against one.", "The hull is built from a list of measured and predicted phases of these elements, in the same method. Most of those were relaxed by a learned potential and then loosely by DFT, which in a few left the potential's cell as it was.", "In our tests the cohesive energies of 22 transition metals missed by 0.4 eV per atom on average, and a compound carries its elements' errors in proportion.", "The states at the Fermi level are averaged over about 0.1 eV.", "Our list of phases has no other structure of this formula, so none was compared."], "values": {"formation_energy_eV_per_atom": -0.974, "energy_above_hull_meV_per_atom": 0, "cohesive_energy_eV_per_atom": 5.48, "band_gap_eV": 0.0, "states_at_fermi_level_per_eV_per_atom": 0.62, "unenhanced_sommerfeld_coefficient_mJ_per_K2_per_mol_of_atoms": 1.46, "density_g_per_cm3": 5.56, "volume_Å3_per_atom": 16.37, "magnetic_order": "none", "dimensions_of_bonding": 3, "is_polar": false, "nearest_neighbours_Å": {"Ti–S": 2.5, "Zr–S": 2.71}, "neighbours": {"Zr": "3 S (2 at 2.71 and 1 at 2.76 Å), 10 Ti (4 at 3.01, 4 at 3.04 and 2 at 3.34 Å) and 2 Zr at 3.49 Å", "Ti": "3 S (2 at 2.50 and 1 at 2.58 Å), 6 Ti at 2.78 to 3.49 Å and 5 Zr (2 at 3.01, 2 at 3.04 and 1 at 3.34 Å)", "S": "6 Ti (4 at 2.50 and 2 at 2.58 Å) and 3 Zr (2 at 2.71 and 1 at 2.76 Å)"}, "lowest_mixture_of_other_formulas": [{"formula": "ZrS", "space_group": "P-6m2", "share_of_atoms": 0.5, "formation_energy_eV_per_atom": -1.859, "structure_is_by_analogy": true}, {"formula": "Ti", "share_of_atoms": 0.5}], "energy_above_that_mixture_meV_per_atom": -44}, "structure": {"cell": {"a": 3.49, "b": 9.672, "c": 7.757}, "sites": [["Zr", "4c", 0, 0.0499, 0.25], ["Ti", "8f", 0, 0.355, 0.0479], ["S", "4c", 0, 0.7647, 0.25]], "relaxed_in": "r²SCAN", "before_relaxation": {"source": "a calculated one from the Alexandria database", "space_group": "Cmcm", "cell": {"a": 3.498, "b": 9.712, "c": 7.757}, "sites": [["Zr", "4c", 0, 0.049, 0.25], ["Ti", "8f", 0, 0.3547, 0.0486], ["S", "4c", 0, 0.7642, 0.25]]}}, "notes_on_the_results": {"notes": ["Through its 3 S, Zr shares edges with 2 Ti, and corners with 6 Zr (Zr–S–Zr 80 to 140°) and 14 Ti. Through its 3 S, Ti shares edges with 1 Zr and 3 Ti, and corners with 7 Zr and 9 Ti (Ti–S–Ti 88 to 139°).", "The formation energy is relative to ω-Zr (lower in r²SCAN than its usual form), ω-Ti (lower in r²SCAN than its usual form) and orthorhombic S₈.", "The relaxed crystal is itself among the listed phases, one from Alexandria.", "No lower state came from starting with parallel or opposed spins. The first, coarse run had moments, which died in the relaxation."]}, "run_times": {"relaxation_and_ground_state": ["The learned potential PET-MAD, first guess at the structure, which DFT may not use (8 atoms): 19 s on 4 vCPUs (AMD EPYC).", "r²SCAN single point, 11 runs: from 9 s (8 atoms, 80 k-points, spin-polarised) to 46 s (16 atoms, 144 k-points, spin-polarised, light settings) on 4 vCPUs, summing to 3.7 min.", "r²SCAN single point (16 atoms, 120 k-points, spin-polarised, light settings): 11 s on 16 vCPUs (AMD EPYC).", "r²SCAN relaxation, 2 runs (8 atoms, 288 k-points, spin-polarised, 8 steps): 39 to 75 s each on 4 vCPUs (Intel Xeon 6975P-C).", "r²SCAN single point with band energies (8 atoms, 400 k-points, bands at 292 k-points): 23 s on 4 vCPUs (Intel Xeon Platinum 8488C).", "Together these used 28 vCPU-minutes."]}}